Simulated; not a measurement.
{"formula": "Cs2TeI6", "space_group": "Fm-3m", "property": "point defect", "of": {"defect": "Tb on Te's site"}, "method": {"name": "HSE06 supercell at one k-point, with the atoms held where r²SCAN+rVV10 left them after a search in PBEsol, and corrected for its size, with the 4f electrons of Tb held in the core, as many as Tb³⁺ has", "program": "VASP 6.6.1, with our DFT code for the band gap and the permittivities, and pydefect 0.10.1 for the correction", "known_error": "This sort of defect wasn't checked systematically, but donors' levels deeper than 0.1 eV were 0.3 eV from measured ones on average, and anion vacancies' 0.5 eV; any level at which the 4f shell of Tb gains or loses an electron is missing, and so is any charge that needs one; it binds localised holes less deeply than our study in r²SCAN, by up to 2 eV in the widest gaps."}, "notes": ["Charges from +1 to −1 were calculated, in a supercell of 54 atoms whose images lie 14.3 Å apart. There, at one mean-value k-point, away from Γ, VASP relaxed nine defect structures with PBEsol, and then, with r²SCAN+rVV10, the best at each charge that the defect held. A relaxation stops, often at its first step in the second functional, once it is predicted to gain under 4 meV more in the first or 8 meV in the second, and that gain is counted. One that runs out of steps may have up to 50 meV left. The size correction (after Kumagai and Oba) uses a static permittivity of 9.0.", "The 4f electrons of Tb are held in the core, so any band edge, level or trapping that they would bring is left out.", "Only the nearest neighbours are listed, so longer bonds may be left out.", "The remaining notes are on the crystal's structure and ground state.", "The gap of a halide in r²SCAN+rVV10 is typically 25 to 35% too narrow, by our tests.", "With spin–orbit coupling a gap in r²SCAN+rVV10 is usually too narrow, so it needn't be nearer the real one than the gap without."], "caution": "Some of these results are doubtful; see the notes after them.", "structure": {"cell": {"a": 11.683}, "sites": [["Cs", "8c", 0.25, 0.25, 0.25], ["Te", "4a", 0, 0, 0], ["I", "24e", 0.252, 0, 0]], "relaxed_in": "r²SCAN+rVV10", "starting_structure": "a calculated one from the Materials Project"}, "values": {"host_band_gap_eV": 1.77, "stable_charges": [0, -1], "further_charges_may_be_stable": true, "transition_levels": [{"charges": "0/-1", "above_valence_band_eV": null, "below_conduction_band_eV": null}]}, "ground_state": {"method": "r²SCAN+rVV10", "program": "our DFT code", "energy_above_hull_meV_per_atom": 0, "magnetic_order": "none"}, "notes_on_the_results": {"notes": ["VASP then ran HSE06 on three of the defect's structures and on the perfect cell, with the atoms held. Those are the states that were stable in r²SCAN or might become so, and the hybrid hasn't tested any other charge. The valence-band top is the perfect cell's highest level, moved by r²SCAN's step from its k-point to the true top, and the gap of 1.8 eV is HSE06's by our DFT code. These values leave out spin–orbit coupling, which narrows the ground state's gap by 0.23 eV.", "As the Fermi level rises through the gap, the defect's charge goes from 0 to −1. (0/−1) isn't settled: at a charge of 0, the study in r²SCAN, with self-interaction taken out, traps its hole, and the hybrid binds it less than that study does, and by under 0.6 eV if at all, on a structure from that study. It isn't known whether the defect can turn positive.", "Counting from the valence-band top, the study from r²SCAN+rVV10's energies, in the same gap, has (0/−1) at 0.74 eV. That study's energy at a charge of 0 isn't plain r²SCAN's, whose self-interaction tends to spread a carrier. The trapped hole's energy is taken from its orbital, as calculated in the same structure without that carrier.", "At a charge of −1, it has 6 I at 3.02 Å, where Te had 6 I at 2.94 Å.", "With self-interaction taken out, the study in r²SCAN traps a hole 0.74 eV from the valence-band top, at a charge of 0. Methods can differ by half an eV or more on such a carrier, even on one structure.", "These further numbers aren't settled. A state at a charge of 0 isn't counted, since a carrier is bound less than in r²SCAN with its self-interaction taken out. If it is counted, then by HSE06's own states, at 0 and −1, (0/−1) lies 0.28 eV above the valence-band top.", "No starting structure put a second hole into the first one's distortion, so a state with two may lie lower than any here, which would deepen its level or add one."]}, "run_times": {"this_property": ["Our DFT code, r²SCAN single point, 2 runs (9 atoms): 7 s (3×3×3 k-mesh) and 9 s (5×5×5 k-mesh) on 4 vCPUs (Intel Xeon).", "Our DFT code, r²SCAN single point with band energies, 3 runs (9 atoms, 3×3×3 k-mesh): from 9 s (bands at 15 k-points) to 11 s (bands at 22 k-points) on 4 vCPUs (Intel Xeon), summing to 30 s.", "Our DFT code, HSE06 single point (9 atoms, 4×4×4 k-mesh): 51 s on 16 vCPUs (Intel Xeon).", "Our DFT code, r²SCAN single point with band energies (9 atoms, 4×4×4 k-mesh, bands at 4 k-points): 11 s on 4 vCPUs (Intel Xeon).", "Our DFT code, r²SCAN DFPT Γ-point phonons, permittivity and Born charges with their ground state (9 atoms, 4×4×4 k-mesh, further k-points of its own for the field's response): 54 s on 16 vCPUs (Intel Xeon).", "pydefect, finite-size charge corrections, 13 runs: 2 to 3 s each on 4 vCPUs (AMD EPYC), summing to 30 s.", "Its runs, timed or not, include those on the perfect crystal, and the semilocal search for the defect's structures."]}}